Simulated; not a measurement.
{"formula": "ErRh4B4", "space_group": "P4_2/nmc", "property": "electric field gradients and quadrupole couplings", "method": {"name": "r²SCAN", "program": "our DFT code", "known_error": "In our tests on 74 crystals, 83 quadrupole couplings of various elements lay typically 10% from the measured ones, and within 25% four times in five, though small ones can be far off."}, "notes": ["The gradients are for atoms at rest. Vzz is the tensor's principal value of largest size. A coupling is the size of eQVzz/h, for the isotope's tabulated quadrupole moment Q (Stone, IAEA, INDC(NDS)-0833, 2021).", "In our tests on five metals of lanthanides with 4f in the core, each relaxed in both codes, our DFT code's and VASP's gradients at atoms other than the lanthanide and Pt differed by up to a quarter, and small ones and their asymmetries by more.", "Any hyperfine field from the 4f moments of Er is left out.", "The remaining notes are on the crystal's structure and ground state.", "Er is calculated as trivalent, with its 4f electrons held in the core, so their moment and levels are left out. Its PAW file is pslibrary's, regenerated with an added f projector that was set by agreement with VASP."], "caution": "Some of these results are doubtful; see the notes after them.", "structure": {"origin_choice": 2, "cell": {"a": 5.296, "c": 7.388}, "sites": [["Er", "2a", 0.75, 0.25, 0.75], ["Rh", "8g", 0.25, 0.5016, 0.6038], ["B", "8g", 0.25, 0.0801, 0.899]], "relaxed_in": "r²SCAN", "starting_structure": "a measured one from the Crystallography Open Database"}, "values": {"sites": {"Er": {"Vzz_1e21_V_per_m2": null}, "Rh": {"Vzz_1e21_V_per_m2": -3.0, "asymmetry": 0.49}, "B": {"Vzz_1e21_V_per_m2": -0.43, "asymmetry": 0.48, "Vzz_axis": "at 22° to its shortest bond (to B)", "isotope": "11B", "quadrupole_coupling_size_MHz": 0.423, "highest_NQR_line_MHz": 0.22}}}, "ground_state": {"method": "r²SCAN", "program": "our DFT code", "energy_above_hull_meV_per_atom": 16, "magnetic_order_without_4f_moments": "none"}, "notes_on_the_results": {"notes": ["In 10²¹ V/m², Vzz comes out as −13.9 (asymmetry 0.00) at Er. That isn't given as a value, since the 4f electrons are frozen as a round shell, which leaves out their own gradient.", "By Löwdin's projections, B's p orbital along the axis of Vzz holds 0.87 electrons, and the two across it 0.84 each on average. These counts move charge from anions to cations, so they compare only between sites with like neighbours, and to about 0.03 electron. In our tests an imbalance of under 0.2 electron followed the gradient poorly.", "At Rh, a coarser mesh of k-points may change the gradient by up to a quarter, or by 0.04 × 10²¹ V/m² where it is small."]}, "run_times": {"this_property": ["Our DFT code, r²SCAN single point with electric field gradients, 2 runs (18 atoms): 10 s (490 k-points) and 14 s (864 k-points) on 16 vCPUs (AMD EPYC).", "Our DFT code, r²SCAN single point (18 atoms, 490 k-points): 12 s on 16 vCPUs (AMD EPYC).", "Together these used 9.6 vCPU-minutes."]}}